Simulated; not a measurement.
{"formula": "Ca2Pt3As", "space_group": "R-3m", "property": "plasma frequency and Fermi velocity", "method": {"name": "r²SCAN", "program": "The DFT code and BoltzTraP2 26.3.1", "known_error": "In our tests on 28 metals, its plasma frequencies missed the measured ones by 13% in the median and were mostly too high, most of all in the magnets Fe and FeSn, at 1.7 and 2.6 times the measured."}, "notes": ["BoltzTraP2 interpolated the bands from 580 irreducible k-points. The sums over the Fermi surface are at 300 K, without spin–orbit coupling. The plasma frequency is Drude's, unscreened. All electrons are taken to have one mean free path λ, which isn't calculated. Correlations that make electrons heavier are left out."], "values": {"plasma_frequency_eV": 5.35, "rms_fermi_velocity_1e5_m_per_s": 7.5, "resistivity_times_mean_free_path_1e-16_ohm_m2": 14.0, "lowest_plasma_frequency_eV": 4.25, "highest_plasma_frequency_eV": 7.05, "resistivity_times_mean_free_path_along_best_axis_1e-16_ohm_m2": 9.08, "resistivity_times_mean_free_path_along_worst_axis_1e-16_ohm_m2": 19.2}, "structure": {"cell": {"a": 5.547, "c": 12.56}, "sites": [["Ca", "6c", 0, 0, 0.3753], ["Pt", "9d", 0.5, 0, 0.5], ["As", "3a", 0, 0, 0]], "relaxed_in": "r²SCAN", "starting_structure": "a calculated one from the Alexandria database"}, "ground_state": {"method": "r²SCAN", "program": "dft", "energy_above_hull_meV_per_atom": 116, "magnetic_order": "none"}, "notes_on_the_results": {"notes": ["The plasma frequency is 4.25 eV in the ab plane and 7.05 along c, with a root mean square of 5.35. On their own k-mesh, these sums have 0.36 states per eV and atom at the Fermi level.", "The resistivity times λ is 19.2 × 10⁻¹⁶ Ω m² in the ab plane and 9.08 along c, with a harmonic mean of 14.0."]}, "run_times": {"this_property": ["r²SCAN single point with band energies, 2 runs (6 atoms, 500 k-points): 15 s (bands at 85 k-points) and 45 s (bands at 231 k-points) on 4 vCPUs (Intel Xeon).", "r²SCAN single point with band energies, 3 runs (6 atoms, 500 k-points): from 10 s (bands at 580 k-points) to 13 s (bands at 320 k-points) on 16 vCPUs (Intel Xeon), summing to 35 s.", "BoltzTraP2, band interpolation and Boltzmann transport, 3 runs (6 atoms): from 9 s (5 bands, 85 irreducible k-points) to 10 s (5 bands, 580 irreducible k-points) on 4 vCPUs (AMD EPYC), summing to 28 s.", "Together these used 15 vCPU-minutes."]}}